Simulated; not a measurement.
{"formula": "K5PaSe5", "space_group": "C2/m", "property": "electric field gradients and quadrupole couplings", "method": {"name": "r²SCAN+rVV10", "program": "dft", "known_error": "In our tests on 74 crystals, 83 quadrupole couplings of various elements lay typically 10% from the measured ones, and within 25% four times in five, though small ones can be far off."}, "notes": ["The gradients are for atoms at rest. Vzz is the tensor's principal value of largest size. A coupling is the size of eQVzz/h, for the isotope's tabulated quadrupole moment Q (Stone, IAEA, INDC(NDS)-0833, 2021). A site's number counts its element's sites in the structure's order. The gradients are calculated with harder PAW data than usual, which can change the gradients at elements other than Pa by about a tenth.", "Spin–orbit coupling is left out, which can move the gradients at and beside Pa. In our tests it moved some heavy elements' by next to nothing, and Bi's in Bi₂Se₃ by over half.", "The remaining notes are on the crystal's structure and ground state.", "Few compounds of Pa have been made, so a missing competing phase is likelier than usual.", "The gap in r²SCAN+rVV10 is typically 20 to 30% too narrow, by our tests.", "With spin–orbit coupling a gap in r²SCAN+rVV10 is usually too narrow, so it needn't be nearer the real one than the gap without."], "caution": "Some of these results are doubtful; see the notes after them.", "structure": {"cell": {"a": 14.913, "b": 6.094, "c": 8.846, "beta": 109.1}, "sites": [["K", "2a", 0, 0, 0], ["K", "4i", 0.3033, 0, 0.1825], ["K", "4i", 0.3242, 0, 0.6534], ["Pa", "2c", 0, 0, 0.5], ["Se", "2d", 0, 0.5, 0.5], ["Se", "4i", 0.1346, 0, 0.3513], ["Se", "4i", 0.1423, 0, 0.796]], "relaxed_in": "r²SCAN+rVV10", "starting_structure": "a calculated one from the Alexandria database"}, "values": {"sites": {"K1": {"Vzz_1e21_V_per_m2": 5.33, "asymmetry": 0.45, "isotope": "39K", "quadrupole_coupling_size_MHz": 7.78, "highest_NQR_line_MHz": 4.02}, "K2": {"Vzz_1e21_V_per_m2": 2.25, "asymmetry": 0.86, "isotope": "39K", "quadrupole_coupling_size_MHz": 3.28, "highest_NQR_line_MHz": 1.83}, "K3": {"Vzz_1e21_V_per_m2": 2.71, "asymmetry": 0.36, "isotope": "39K", "quadrupole_coupling_size_MHz": 3.96, "highest_NQR_line_MHz": 2.02}, "Pa": {"Vzz_1e21_V_per_m2": 35.9, "asymmetry": 0.19, "Vzz_axis": "along b (towards a neighbouring Se)"}, "Se1": {"Vzz_1e21_V_per_m2": 9.35, "asymmetry": 0.09}, "Se2": {"Vzz_1e21_V_per_m2": -2.59, "asymmetry": 0.18}, "Se3": {"Vzz_1e21_V_per_m2": 2.26, "asymmetry": 0.92}}}, "ground_state": {"method": "r²SCAN+rVV10", "program": "dft", "energy_above_hull_meV_per_atom": 45, "magnetic_order": "none"}, "notes_on_the_results": {"notes": ["Where the asymmetry is near 1, Vzz's sign and axis say little."]}, "run_times": {"this_property": ["r²SCAN+rVV10 single point with electric field gradients (11 atoms, 120 k-points, 800 eV cutoff): 50 s on 16 vCPUs (Intel Xeon)."]}}